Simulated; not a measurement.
{"formula": "Ca3ZnGa", "space_group": "Cmcm", "property": "orbital make-up of the electronic states", "method": {"name": "r²SCAN, with Löwdin's projections of the states", "program": "our DFT code", "known_error": "In our tests on 61 crystals, our DFT code and VASP agreed within 0.05 eV on a centre and 1 point on a share nine times in ten, but another choice of orbitals often changes a share by 10 to 60% of itself, and typically moves a centre by 0.1 eV, or by 0.3 for an early metal's d and 0.7 for a metal's p."}, "notes": ["Our DFT code projects the states on free atoms' orbitals, made orthogonal by Löwdin's method, and our own script averages over energy, so counts and shares are approximate.", "A shell's centre is the mean energy of the middle 80% of its filled states, over all its element's atoms, and its marks are the means around their 10% and 90% points. Its count includes its share of the bonds, so a formally empty shell has one too.", "In our tests against measurement (in arXiv:1505.05245 and arXiv:2007.11150), r²SCAN put the d states of Zn and Cd 1.6 to 3.2 eV too high.", "Energies are from the Fermi level, and states are counted down to −17 eV. A shell may have gaps between its marks, so its centre is a mean and needn't be a level. Weight in a distant band can pull a mark far out, and the centre too.", "Densities of states are of both spins, and are converged to about 5%, except beside narrow peaks and in dips. Those at the Fermi level are averaged over about 0.1 eV, so beside a steep edge they take in its tail.", "The rest of the states lies in shells that aren't named, such as most elements' outer s, or in no orbital, as between the atoms. Most metals' empty p shells aren't projected on, so their neighbours' counts and shares take in part of that weight.", "The empty d shell of Ca is projected on for the shares, and not for the counts.", "The d shell of Ca is wide enough to take in part of the neighbours' states, so its weight at the Fermi level can be too high."], "structure": {"cell": {"a": 5.211, "b": 20.459, "c": 5.216}, "sites": [["Ca", "4c", 0, 0.0759, 0.25], ["Ca", "4c", 0, 0.2497, 0.25], ["Ca", "4c", 0, 0.4236, 0.25], ["Zn", "4c", 0, 0.6608, 0.25], ["Ga", "4c", 0, 0.8395, 0.25]], "relaxed_in": "r²SCAN", "starting_structure": "a calculated one from the Alexandria database"}, "values": {"filled_shells": {"Zn 3d": {"electrons_per_atom": 10.0, "centre_eV": -7.23, "lower_mark_eV": -7.3, "upper_mark_eV": -7.2}, "Ga 4s": {"electrons_per_atom": 1.7, "centre_eV": -5.73, "lower_mark_eV": -6.8, "upper_mark_eV": -3.2}, "Ga 4p": {"electrons_per_atom": 3.6, "centre_eV": -1.17, "lower_mark_eV": -3.3, "upper_mark_eV": -0.3}}, "states_at_the_fermi_level_per_eV_per_atom": 0.58, "mean_states_per_eV_per_atom_in_ranges_from_the_fermi_level": {"−1.5 to 0 eV": 0.67, "−0.3 to 0 eV": 0.66, "0 to 0.3 eV": 0.44, "0 to 1.5 eV": 0.58}, "shares_at_the_fermi_level_percent": {"Ca 3d": 48, "Ga 4p": 26, "Ga 4s": 1, "the rest": 24}, "states_at_the_fermi_level_per_eV_per_atom_of_its_element": {"Ca 3d": 0.47, "Zn 3d": 0.008, "Ga 4s": 0.018, "Ga 4p": 0.77}}, "ground_state": {"method": "r²SCAN", "program": "our DFT code", "energy_above_hull_meV_per_atom": 31, "magnetic_order": "none"}, "notes_on_the_results": {"notes": ["Within 1.5 eV of the Fermi level the density of states, per eV and atom and averaged over about 0.1 eV, is highest (0.97) at +1.45 eV. Within 1.5 eV of the Fermi level it is lowest (0.29) at +0.35 eV."]}, "run_times": {"this_property": ["Our DFT code, r²SCAN single point with density of states, 2 runs (10 atoms, 7×7×7 k-mesh, 13×13×13 k-mesh for the density of states): 41 to 47 s each on 16 vCPUs (AMD EPYC).", "Of these, the runs added for the analysis of the shells (methods run: r²SCAN) used 11 vCPU-minutes.", "Of these, the runs added for the analysis of the Fermi level (methods run: r²SCAN) used 13 vCPU-minutes.", "A calculation may also rest on runs that weren't added for it."]}}